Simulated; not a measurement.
{"property": "XPS core-level shifts at a defect", "host": "zinc-blende GaSb", "formula": "GaSb", "space_group": "F-43m", "defect": "a vacancy of Ga next to a vacancy of Sb", "symbol": "v_Ga–v_Sb(-2)", "charge": -2, "series": ["Core-level shifts of the host's atoms around native defects in zinc-blende GaSb"], "method": "Every value is calculated by DFT, and not measured, in the plane-wave PAW program VASP 6.6.1. The cell has 216 sites, on a lattice from r²SCAN in our DFT code, with one mean-value k-point, a cutoff of 410 eV, a finer grid for the density than usual and the PAW files Ga_GW and Sb_d_GW. The Ga that gets a hole has Ga_d_GW instead, whose d shell is in the valence, both with the hole and without, but not in the relaxation or the table of atoms. The start is the lowest state of this charge in an earlier search of many sites, shapes and spins, in r²SCAN and HSE06. Its relaxation is in the meta-GGA r²SCAN, as a closed shell. That state's bonds, charges and core levels are used to choose at most three atoms, within 5.5 Å of the defect. On that structure, r²SCAN, the screened hybrid HSE06 and the GGA PBEsol give each one's binding energy as the difference of two total energies (ΔSCF), without and with a whole core hole. Its electron leaves the cell, the valence electrons relax, and the atoms and the other core electrons are held. The hole has no spin, and there is no spin–orbit coupling. Such an energy holds a constant of the PAW file, so only its shift is given, from a reference in the same supercell. Our own code aligns each cell with the perfect one by its far atoms' core levels, and takes out the potential of a charged defect's images, as Kumagai and Oba's point charges (Phys. Rev. B 89, 195205) in the crystal's calculated static permittivity. Bader charges are from critic2, with the smooth valence density summed in the whole density's basins, so they can differ from all-electron ones. The warm-ups start from neutral atoms' density, which in a charged cell draws a harmless warning from VASP's mixer (BRMIX).", "definitions": "A positive shift is to a higher binding energy. It's that between two peaks of one sample, with one Fermi level, in the limit of few defects. A defect that moves the Fermi level also moves all the peaks together, which isn't counted. A charged defect's own potential is counted, with no screening by free carriers or by a nearby defect of the other sign. The initial-state part is from the Kohn–Sham core level in the ground state, and the screening part is the rest, which is negative where the electrons screen the hole better than at the reference. The final state is the one that an SCF with a closed shell reached, and there are no satellites, widths or intensities. Few atoms lie beside a dilute defect, so a shift doesn't show that its peak could be seen. A small v is a vacancy.", "lab_check": "This method missed its lab check, whose mark was a mean miss of 25%. On 36 shifts of a host's atom with one or two known bonds changed, r²SCAN's mean miss was 0.63 eV, or 56% of the measured shifts' mean size (59% in HSE06 and 52% in PBEsol). Of the 34 that were measured at 0.3 eV or more, it gave 33 the right sign and 1 almost no shift, but it gave the smaller shift of Si–H in silicon the wrong sign. All are lines of O, C, Si, Ge or As, so no metal's line was checked, and none was measured at a lone defect in a bulk crystal. They are of the same bond at a surface, at an interface or in a film, where its strain, screening and charge differ. Our shift was too large in 13 of the 14 where our defect was charged (mostly O–H), and too small in 15 of the 22 where it was neutral. On 6 shifts between two forms of a guest, mostly in heavily doped or implanted samples, r²SCAN's mean miss was 2.55 eV (89%), with every sign right. Most of that miss is from two shifts in SiO₂ between forms of opposite charge, which it made about 2.5 times too large.", "known_error": "In our tests in r²SCAN, a cell about twice as large moved 35 shifts at 16 charged defects by a mean 0.02 eV (1.5% of their mean size) and at most 0.08, and 12 shifts at 6 neutral ones by a mean 0.04 eV (6%) and at most 0.15, at a deep defect in silicon. A cutoff of 600 eV with harder PAW files for the light elements moved 20 shifts by a mean 0.01 eV (0.7%). Like atoms' core levels in the perfect cells differ by up to 0.04 eV, and mostly by under 0.01, so a shift of under 0.1 eV means little. Searching 61 defects again, with three times the random moves, found a lower state at 7 of their 183 stable charges (4%).", "notes": ["With one k-point, atoms that should be alike beside a deep defect in silicon can differ in their places and shifts, and the most shifted of them is the one given. This host's narrow gap probably gives it the same error."], "lines": [{"line": "Ga 2p", "atom": "Ga6", "which": "the Ga whose bonds the defect changes most, or one of several such, which is on or near a site of its own, 3.2 Å from the nearest part of the defect", "neighbours_in_r²SCAN": "3 Sb at 2.61 to 2.62 Å", "Bader_charge_in_r²SCAN_e": 0.31, "against": "the line of Ga in the perfect crystal", "note": "With the hole the lowest empty level lies only 0.08 eV in r²SCAN and 0.04 eV in PBEsol above the highest filled one, at this k-point, and the far atoms feel only part of the charge that they do of a hole in the perfect crystal (67% in r²SCAN and 57% in PBEsol). So some charge may have fallen towards that hole, or another final state may lie close by, and this shift is less sure.", "shift_eV": {"r²SCAN": 0.15, "HSE06": 0.27, "PBEsol": 0.09}, "agreement_between_methods": "The three methods don't settle the sign, as at least one is within 0.1 eV of zero. They span 0.18 eV, or 106% of their mean size.", "parts_in_r²SCAN_eV": {"initial_state": 0.25, "screening": -0.1}, "alignment_and_images_included_in_r²SCAN_eV": -0.35, "reference_sites_in_r²SCAN": [{"neighbours": "4 Sb at 2.65 Å", "Bader_charge_e": 0.31}]}, {"line": "Sb 3d", "atom": "Sb5", "which": "the Sb whose bonds the defect changes most, or one of several such, which is on or near a site of its own, 2.3 Å from the nearest part of the defect", "neighbours_in_r²SCAN": "3 Ga at 2.64 Å", "Bader_charge_in_r²SCAN_e": -0.21, "against": "the line of Sb in the perfect crystal", "shift_eV": {"r²SCAN": -0.97, "HSE06": -0.98, "PBEsol": -0.87}, "agreement_between_methods": "The three methods agree on the sign. They span 0.11 eV, or 12% of their mean size.", "parts_in_r²SCAN_eV": {"initial_state": -0.94, "screening": -0.03}, "alignment_and_images_included_in_r²SCAN_eV": -0.36, "reference_sites_in_r²SCAN": [{"neighbours": "4 Ga at 2.65 to 2.66 Å", "Bader_charge_e": -0.31}]}, {"line": "Ga 2p", "atom": "Ga17", "which": "of the Ga at and around the defect, the one with the largest initial-state shift, which is on or near a site of its own, 4.2 Å from the nearest part of the defect", "neighbours_in_r²SCAN": "4 Sb at 2.64 to 2.68 Å", "Bader_charge_in_r²SCAN_e": 0.28, "against": "the line of Ga in the perfect crystal", "shift_eV": {"r²SCAN": -0.6, "HSE06": -0.6, "PBEsol": -0.55}, "agreement_between_methods": "The three methods agree on the sign. They span 0.05 eV, or 9% of their mean size.", "parts_in_r²SCAN_eV": {"initial_state": -0.58, "screening": -0.02}, "alignment_and_images_included_in_r²SCAN_eV": -0.35, "reference_sites_in_r²SCAN": [{"neighbours": "4 Sb at 2.65 Å", "Bader_charge_e": 0.31}]}], "structure_in_r²SCAN": {"shape": "A 4-fold site of Sb is empty. A 4-fold site of Ga is empty. The two empty sites are 2.66 Å apart.", "largest_force_eV_per_Å": 0.03, "triplet_above_the_closed_shell_at_this_structure_and_k_point_eV": 0.74, "primitive_cell_Å": ["3.0663 -3.0663 0.0000", "-3.0662 0.0000 -3.0659", "3.0663 3.0663 0.0000"], "supercell_matrix": [[3, 6, 3], [3, 0, 3], [3, 0, -3]], "nearest_image_Å": 18.4}, "run_times": ["r²SCAN relaxation in VASP, with core levels and a triplet's single point (214 atoms): 6,459 s on 16 vCPUs (Intel Xeon).", "r²SCAN relaxation of the perfect cell in VASP, with core levels (216 atoms): 5,455 s on 16 vCPUs (Intel Xeon).", "r²SCAN single point in VASP, and its Bader charges in critic2, 2 runs (214 to 216 atoms): 4,642 to 5,585 s each on 16 vCPUs (AMD EPYC, Intel Xeon).", "r²SCAN single points without a core hole and with each, in VASP, from a semilocal warm-up, 5 runs (214 to 216 atoms): 3,869 to 9,157 s each on 16 vCPUs (AMD EPYC).", "HSE06 single point without a core hole, in VASP, from a semilocal warm-up, 5 runs (214 to 216 atoms): 12,891 to 17,598 s each on 16 vCPUs (AMD EPYC, Intel Xeon).", "HSE06 single point with a core hole, in VASP, from a semilocal warm-up, 5 runs (214 to 216 atoms): 12,255 to 19,507 s each on 16 vCPUs (AMD EPYC, Intel Xeon).", "PBEsol single points without a core hole and with each, in VASP, from a semilocal warm-up, 5 runs (214 to 216 atoms): 2,411 to 5,283 s each on 16 vCPUs (AMD EPYC, Intel Xeon).", "PBEsol single point without a core hole, in VASP, from a semilocal warm-up (216 atoms): 2,911 s on 16 vCPUs (AMD EPYC)."]}